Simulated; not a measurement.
{"formula": "Li3Mn2PaSe6", "space_group": "C2/m", "property": "electric field gradients and quadrupole couplings", "method": {"name": "r²SCAN", "program": "dft", "known_error": "In our tests on 74 crystals, none a known magnet or with a U, 83 quadrupole couplings lay typically 10% from the measured ones, but small ones can be far off, and in four salts with nearly degenerate d orbitals Fe's Mössbauer splittings were mostly 1.6 to 3 times too large."}, "notes": ["The gradients are for atoms at rest. Vzz is the tensor's principal value of largest size. A coupling is the size of eQVzz/h, for the isotope's tabulated quadrupole moment Q (Stone, IAEA, INDC(NDS)-0833, 2021). A site's number counts its element's sites in the structure's order.", "Spin–orbit coupling is left out, which can move the gradients at and beside Pa. In our tests it moved some heavy elements' by next to nothing, and Bi's in Bi₂Se₃ by over half.", "The gradients are those of the magnetic state, whose order, uneven filling of the orbitals or slight distortion can give a site a gradient or an asymmetry that the structure's symmetry forbids. Where it makes a site's atoms differ, the largest is given. An NQR line leaves out the hyperfine field of that order, which would split it.", "The remaining notes are on the crystal's structure and ground state.", "Few compounds of Pa have been made, so a missing competing phase is likelier than usual.", "With spin–orbit coupling a gap in r²SCAN is usually too narrow, so it needn't be nearer the real one than the gap without.", "r²SCAN can choose the wrong magnetic order, or give one to a crystal that really has none."], "caution": "The crystal's structure or ground state is in some doubt; see the notes after the results.", "structure": {"cell": {"a": 6.737, "b": 11.667, "c": 6.833, "beta": 109.15}, "sites": [["Li", "2a", 0, 0, 0], ["Li", "4g", 0, 0.3349, 0], ["Mn", "4h", 0, 0.167, 0.5], ["Pa", "2d", 0, 0.5, 0.5], ["Se", "4i", 0.2423, 0, 0.7441], ["Se", "8j", 0.2493, 0.1694, 0.2548]], "relaxed_in": "r²SCAN", "starting_structure": "a calculated one from the Alexandria database"}, "values": {"sites": {"Li1": {"Vzz_1e21_V_per_m2": 0.005, "asymmetry": 0.09, "isotope": "7Li", "quadrupole_coupling_size_MHz": 0.0053, "highest_NQR_line_MHz": 0.0027}, "Li2": {"Vzz_1e21_V_per_m2": 0.0}, "Mn": {"Vzz_1e21_V_per_m2": 0.31, "asymmetry": 0.23, "Vzz_axis": "at 49° to its shortest bond (to Se)", "isotope": "55Mn", "quadrupole_coupling_size_MHz": 2.5, "highest_NQR_line_MHz": 0.741}, "Pa": {"Vzz_1e21_V_per_m2": null}, "Se1": {"Vzz_1e21_V_per_m2": -6.37, "asymmetry": 0.23}, "Se2": {"Vzz_1e21_V_per_m2": -6.33, "asymmetry": 0.18}}}, "ground_state": {"method": "r²SCAN", "program": "dft", "energy_above_hull_meV_per_atom": 0, "magnetic_order": "antiferromagnetic"}, "notes_on_the_results": {"notes": ["In 10²¹ V/m², Vzz comes out as −0.27 (asymmetry 0.36) at Pa. That isn't given as a value, since the f shell may be partly filled, and this calculation can't be relied on for which of its orbitals are filled.", "By Löwdin's projections, Mn's d orbitals hold 5.34 electrons, and dxy + dx²−y² − (dxz + dyz)/2 − dz² is +0.02, with z along the axis of Vzz. These counts move charge from anions to cations, so they compare only between sites with like neighbours, and to about 0.03 electron. A positive imbalance makes Vzz more positive, but uneven p orbitals, which aren't counted, often outweigh it.", "At Li2, Vzz is under 0.005 in size, and is counted as zero.", "The remaining notes are on the crystal's structure and ground state.", "Without a U, the gap in r²SCAN of a compound with moments on an open d shell can be several times too narrow."]}, "run_times": {"this_property": ["r²SCAN single point with electric field gradients (12 atoms, 180 k-points, spin-polarised): 67 s on 16 vCPUs (Intel Xeon).", "r²SCAN single point (12 atoms, 180 k-points, spin-polarised): 92 s on 16 vCPUs (Intel Xeon).", "Together these used 42 vCPU-minutes."]}}